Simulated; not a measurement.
{"formula": "Na2LiScCl6", "space_group": "R3", "property": "Bader charges", "method": {"name": "r²SCAN, with Bader's analysis of the density", "program": "our DFT code", "known_error": "In our tests on over 100 crystals, our DFT code's and VASP's mean charges of an element differed by 0.01 e in the median, and by about 0.3 e at most, in perchlorates, where our DFT code's match a calculation with all the electrons."}, "notes": ["A Bader charge is not an oxidation state: in a salt it's usually smaller, and in an alloy it also counts how the atoms share the space.", "Our own script averages the atoms' charges, and gives any maximum of the density on a bond between two like atoms of a non-metal or metalloid to those atoms.", "The remaining notes are on the crystal's structure and ground state.", "The gap of a halide in r²SCAN is typically 25 to 35% too narrow, by our tests."], "structure": {"cell": {"a": 6.719, "c": 17.669}, "sites": [["Na", "3a", 0, 0, 0], ["Na", "3a", 0, 0, 0.4934], ["Li", "3a", 0, 0, 0.2086], ["Sc", "3a", 0, 0, 0.6975], ["Cl", "9b", 0.0028, 0.387, 0.4412], ["Cl", "9b", 0.0568, 0.7057, 0.2774]], "relaxed_in": "r²SCAN", "starting_structure": "a calculated one from the Alexandria database"}, "values": {"mean_charges_e": {"Na": 0.89, "Li": 0.92, "Sc": 2.03, "Cl": -0.79}, "mean_basin_volumes_Å3": {"Na": 9.5, "Li": 3.9, "Sc": 9.7, "Cl": 32.7}}, "ground_state": {"method": "r²SCAN", "program": "our DFT code", "energy_above_hull_meV_per_atom": 11, "magnetic_order": "none"}, "run_times": {"this_property": ["Our DFT code, r²SCAN single point with Bader charges (10 atoms, 6×6×6 k-mesh): 24 s on 4 vCPUs (Intel Xeon)."]}}